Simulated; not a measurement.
{"formula": "CsFe2GeI8", "space_group": "P1", "property": "relaxed structure and formation energy", "method": {"name": "r²SCAN+U+rVV10 (U = 2.5 eV on Fe)", "program": "our DFT code", "known_error": "On oxides and halides with a U in our tests, it missed measured formation enthalpies by 0.03 eV per atom and volumes by 2% on average. Its competing phases and elements may have used any of our builds. Put on one zero, their energies agreed within 0.13 meV per atom in nine of ten, but about one magnetic run in fifty ended in another state."}, "notes": ["A learned potential took the relaxation's first steps, and DFT finished it. No distortion of lower symmetry was looked for, except any that an order of spins or orbitals brings, so the crystal may be unstable against one.", "The values with spin–orbit coupling rest on a further run, with no atom moved and the spins started along c. All the others leave it out. In our tests on six compounds, our DFT code and VASP differed by 0.01 eV per atom on average in the coupling's effect on the formation energy.", "The hull is built from a list of measured and predicted phases of these elements, in the same method. Most of those were relaxed by a learned potential and then loosely by DFT, which in a few left the potential's cell as it was.", "The energies of the metals with a U, and of O₂, F₂ and Cl₂, each have a shift that is fitted to measured formation enthalpies.", "A label such as Fe1 counts that element's sites, in the structure's order.", "Our list of phases has no other structure of this formula, so none was compared.", "Its gap is called direct or indirect in the zone of the magnetic cell, which is twice as large as the crystal's primitive cell and folds its bands.", "In our tests on five chlorides and bromides, the gap in r²SCAN with a U was up to 1.5 eV too narrow.", "r²SCAN+U+rVV10 can choose the wrong magnetic order, or give one to a crystal that really has none.", "With a U, an order of the d orbitals can distort a crystal far more than it really does."], "caution": "Some of these results are doubtful; see the notes after them.", "structure": {"cell": {"a": 7.172, "b": 7.21, "c": 10.664, "alpha": 81.57, "beta": 81.52, "gamma": 69.3}, "sites": [["Cs", "1a", 0, 0, 0], ["Fe", "1a", 0.3899, 0.4259, 0.2878], ["Fe", "1a", 0.5999, 0.6421, 0.7105], ["Ge", "1a", 0.9824, 0.0122, 0.5167], ["I", "1a", 0.1984, 0.7257, 0.7045], ["I", "1a", 0.2482, 0.2806, 0.4956], ["I", "1a", 0.2839, 0.8078, 0.2944], ["I", "1a", 0.2992, 0.3548, 0.0816], ["I", "1a", 0.6358, 0.7311, 0.9305], ["I", "1a", 0.7055, 0.2424, 0.7105], ["I", "1a", 0.7439, 0.7833, 0.4884], ["I", "1a", 0.774, 0.3146, 0.2856]], "relaxed_in": "r²SCAN+U+rVV10 (U = 2.5 eV on Fe)", "before_relaxation": {"source": "a calculated one from the Alexandria database", "space_group": "C2/m", "cell": {"a": 12.181, "b": 8.31, "c": 11.064, "beta": 98.84}, "sites": [["Cs", "2a", 0, 0, 0], ["Fe", "4i", 0.3905, 0, 0.7068], ["Ge", "2c", 0, 0, 0.5], ["I", "4i", 0.2481, 0, 0.509], ["I", "4i", 0.3172, 0, 0.9107], ["I", "8j", 0.0232, 0.2528, 0.7013]]}}, "values": {"formation_energy_eV_per_atom": -0.526, "energy_above_hull_meV_per_atom": 101, "band_gap_eV": 1.02, "gap_is_direct": false, "least_direct_gap_eV": 1.09, "density_g_per_cm3": 4.36, "volume_Å3_per_atom": 42.3, "magnetic_order": "antiferromagnetic", "kind_of_order_is_decided_in_this_method": true, "net_moment_μB_per_formula_unit": 0.0, "formation_energy_with_spin_orbit_eV_per_atom": -0.514, "band_gap_with_spin_orbit_eV": 0.94, "dimensions_of_bonding": 3, "is_polar": true, "nearest_neighbours_Å": {"Fe–I": 2.54, "Ge–I": 2.84, "Cs–I": 3.79}, "neighbours": {"Cs": "8 I at 3.79 to 4.39 Å [1 more I at 4.78 Å]", "Fe1": "4 I at 2.54 to 2.59 Å [FeI₄ tetrahedron, angles 102 to 117°]", "Fe2": "4 I at 2.59 to 2.73 Å [FeI₄ tetrahedron, angles 96 to 125°]", "Ge": "6 I at 2.84 to 3.20 Å [GeI₆ octahedron, uneven bonds, angles 82 to 96°]", "I1, I3 and I6": "1 Fe at 2.59 to 2.73 Å, 1 Ge at 2.85 to 3.12 Å (Fe–I–Ge 120 to 125°) and 1 Cs at 3.79 to 3.84 Å", "I2 and I7": "1 Fe at 2.54 to 2.65 Å and 1 Ge at 2.84 to 3.13 Å (Fe–I–Ge 112 to 125°)", "I4 and I5": "1 Fe at 2.55 to 2.59 Å and 2 Cs at 3.96 to 4.39 Å", "I8": "1 Fe at 2.58 Å, 1 Ge at 3.20 Å (Fe–I–Ge 119°) and 1 Cs at 3.88 Å"}, "lowest_mixture_of_other_formulas": [{"formula": "FeI2", "space_group": "C2/m", "share_of_atoms": 0.375, "formation_energy_eV_per_atom": -0.431, "structure_is_from": "the Materials Project"}, {"formula": "GeI4", "space_group": "Pa-3", "share_of_atoms": 0.208, "formation_energy_eV_per_atom": -0.298, "structure_is_from": "the Materials Project"}, {"formula": "CsFeI3", "space_group": "P6_3/mmc", "share_of_atoms": 0.208, "formation_energy_eV_per_atom": -1.002, "structure_is_by_analogy": true}, {"formula": "CsGeI3", "space_group": "R3m", "share_of_atoms": 0.208, "formation_energy_eV_per_atom": -0.933, "structure_is_from": "the Materials Project"}], "energy_above_that_mixture_meV_per_atom": 101}, "notes_on_the_results": {"notes": ["The crystal's relaxation began in space group C2/m with 12 atoms in the primitive cell, and didn't keep that symmetry.", "Through its 4 I, each Fe shares corners with 3 Ge. Through its 6 I, Ge shares corners with 6 Fe. That count leaves out Cs.", "The formation energy is relative to bcc Cs, Fe's fitted energy, diamond Ge and solid I₂.", "Occupations of the d shells' natural orbitals, out of 1 for each spin, with U = 2.5 eV on Fe: Fe1, majority 1.00 × 5 and minority 0.35, 0.32, 0.27, 0.12, 0.11; Fe2, majority 1.00 × 4, 0.99 and minority 0.99, 0.13, 0.11, 0.07, 0.05.", "The electrons with a U may settle in several states, and this is the lowest that a search found in this cell. The orbitals with a U have less symmetry than the starting structure, and the atoms were free to follow."]}, "run_times": {"relaxation_and_ground_state": ["The learned potential PET-OMat, first guess at the structure, which DFT may not use (12 atoms): 9 s on 4 vCPUs (AMD EPYC).", "Our DFT code, r²SCAN+U+rVV10 single point, 3 runs (12 atoms): from 61 s (32 k-points, light settings) to 1.9 min (18 k-points, spin-polarised) on 4 vCPUs (Intel Xeon), summing to 4.3 min.", "Our DFT code, r²SCAN+U+rVV10 single point, 27 runs (spin-polarised): from 7 s (24 atoms, 6 k-points, light settings) to 2.1 min (12 atoms, 96 k-points) on 16 vCPUs, summing to 18 min.", "Our DFT code, r²SCAN+U+rVV10 search for the lowest filling of the orbitals, 2 runs (12 atoms, spin-polarised, light settings): 21 min (8 k-points) and 24 min (9 k-points) on 4 vCPUs (Intel Xeon).", "Our DFT code, r²SCAN+U+rVV10 search for the lowest filling of the orbitals (24 atoms, 4 k-points, spin-polarised, light settings): 62 s on 16 vCPUs (Intel Xeon).", "Our DFT code, r²SCAN+U+rVV10 relaxation, 7 runs (spin-polarised): from 93 s (12 atoms, 96 k-points, 2 steps) to 6.4 min (24 atoms, 48 k-points, 4 steps) on 16 vCPUs (Intel Xeon), summing to 25 min.", "Our DFT code, r²SCAN+U+rVV10 single point with band energies, 4 runs (24 atoms, spin-polarised): from 77 s (6 k-points, bands at 14 k-points) to 6.1 min (48 k-points, bands at 61 k-points) on 16 vCPUs (Intel Xeon), summing to 14 min.", "Our DFT code, r²SCAN+U+rVV10+SOC single point with band energies (24 atoms, 6 k-points, bands at 14 k-points): 2.8 min on 16 vCPUs (Intel Xeon).", "Together these used 20 vCPU-hours."]}}